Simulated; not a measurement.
{"formula": "PdZnInGa", "space_group": "Cm", "property": "relaxed structure and formation energy", "method": {"name": "r²SCAN", "program": "dft", "known_error": "On alloys and other crystals with few anions or none in our tests, it missed measured formation enthalpies by 0.05 eV per atom and volumes by 1.5% on average. Its competing phases and elements may have used any of our builds. Put on one zero, their energies agreed within 0.13 meV per atom in nine of ten, but about one magnetic run in fifty ended in another state."}, "notes": ["The hull is built from a list of measured and predicted phases of these elements, in the same method. Most of those were relaxed by a learned potential and then loosely by DFT, which in a few left the potential's cell as it was.", "In our tests the cohesive energies of 22 transition metals missed by 0.4 eV per atom on average, and a compound carries its elements' errors in proportion.", "The states at the Fermi level are averaged over about 0.1 eV.", "Our list of phases has no other structure of this formula, so none was compared."], "values": {"formation_energy_eV_per_atom": -0.28, "energy_above_hull_meV_per_atom": 96, "cohesive_energy_eV_per_atom": 2.98, "band_gap_eV": 0.0, "states_at_fermi_level_per_eV_per_atom": 0.25, "unenhanced_sommerfeld_coefficient_mJ_per_K2_per_mol_of_atoms": 0.59, "density_g_per_cm3": 8.34, "volume_Å3_per_atom": 17.73, "magnetic_order": "none", "dimensions_of_bonding": 3, "is_polar": true, "nearest_neighbours_Å": {"Pd–Zn": 2.63, "Pd–Ga": 2.66, "Zn–In": 2.67}, "neighbours": {"Pd": "3 Zn (1 at 2.63 and 2 at 2.67 Å), 3 Ga (2 at 2.66 and 1 at 2.74 Å) and 3 In (1 at 2.68 and 2 at 2.81 Å)", "Zn": "3 Pd (1 at 2.63 and 2 at 2.67 Å), 3 In (1 at 2.67 and 2 at 2.88 Å) and 3 Ga (2 at 2.68 and 1 at 2.90 Å)", "In": "3 Zn (1 at 2.67 and 2 at 2.88 Å), 3 Pd (1 at 2.68 and 2 at 2.81 Å), 3 Ga (1 at 2.92 and 2 at 3.02 Å) and 2 In at 3.39 Å", "Ga": "3 Pd (2 at 2.66 and 1 at 2.74 Å), 3 Zn (2 at 2.68 and 1 at 2.90 Å) and 3 In (1 at 2.92 and 2 at 3.02 Å)"}, "shortest_distances_of_other_pairs_Å": {"Pd–Pd": 3.39, "Zn–Zn": 3.39, "Ga–Ga": 3.39}, "lowest_mixture_of_other_formulas": [{"formula": "Pd3In7", "space_group": "Im-3m", "share_of_atoms": 0.357, "formation_energy_eV_per_atom": -0.458, "structure_is_from": "the Materials Project"}, {"formula": "Pd3Ga7", "space_group": "Im-3m", "share_of_atoms": 0.325, "formation_energy_eV_per_atom": -0.418, "structure_is_from": "the Materials Project"}, {"formula": "Pd2Zn11", "space_group": "I-43m", "share_of_atoms": 0.295, "formation_energy_eV_per_atom": -0.261, "structure_is_by_analogy": true}, {"formula": "Ga", "share_of_atoms": 0.023}], "energy_above_that_mixture_meV_per_atom": 96}, "structure": {"cell": {"a": 8.61, "b": 3.385, "c": 6.102, "beta": 127.11}, "sites": [["Pd", "2a", 0, 0, 0], ["Zn", "2a", 0.3671, 0, 0.19], ["In", "2a", 0.7513, 0, 0.4499], ["Ga", "2a", 0.6148, 0, 0.7866]], "relaxed_in": "r²SCAN", "before_relaxation": {"source": "a calculated one from the Alexandria database", "space_group": "P1", "cell": {"a": 3.524, "b": 4.716, "c": 5.16, "alpha": 74, "beta": 71.49, "gamma": 68.45}, "sites": [["Pd", "1a", 0, 0, 0], ["Zn", "1a", 0.3554, 0.4544, 0.823], ["In", "1a", 0.7328, 0.9516, 0.5583], ["Ga", "1a", 0.6153, 0.5678, 0.2167]]}}, "notes_on_the_results": {"notes": ["DFT reaches this structure both by itself and after a learned potential has taken the relaxation's first steps. No distortion of lower symmetry was looked for, except any that an order of spins or orbitals brings, so the crystal may be unstable against one.", "The crystal's relaxation began in space group P1 with 4 atoms in the primitive cell, and ended within 0.03 Å of the higher symmetry of space group Cm.", "The formation energy is relative to fcc Pd (ferromagnetic in r²SCAN, unlike the real metal; the moments lower that metal by about 10 meV per Pd atom), hcp Zn, tetragonal In and α-Ga.", "No lower state came from starting with parallel spins."]}, "run_times": {"relaxation_and_ground_state": ["The learned potential PET-MAD, first guess at the structure, which DFT may not use (4 atoms): 8 s on 4 vCPUs (AMD EPYC).", "r²SCAN single point, 5 runs (4 atoms): from 13 s (140 k-points, spin-polarised) to 38 s (486 k-points, spin-polarised, light settings) on 4 vCPUs (Intel Xeon), summing to 2.1 min.", "r²SCAN relaxation, 2 runs (4 atoms): 26 s (528 k-points, 7 steps) and 84 s (3,080 k-points, 6 steps) on 16 vCPUs (Intel Xeon).", "r²SCAN relaxation (4 atoms, 240 k-points, 6 steps): 25 s on 4 vCPUs (Intel Xeon).", "r²SCAN single point with band energies (4 atoms, 672 k-points, bands at 1,512 k-points): 18 s on 16 vCPUs (Intel Xeon).", "Together these used 45 vCPU-minutes."]}}